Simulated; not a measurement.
{"formula": "DyZnPO", "space_group": "R-3m", "property": "lattice thermal conductivity", "of": {"temperature_K": 600}, "method": {"name": "the phonons' Boltzmann equation with three-phonon, four-phonon and isotope scattering, and wave-like tunnelling between branches, on forces from r²SCAN", "program": "Our DFT code, phono3py 4.13 and FourPhonon 1.3, with our own scripts for the force constants", "known_error": "In our test of r²SCAN near 300 K on 44 crystals that are bonded in three dimensions, it lay typically 13% above single crystals' measured values and 50% above polycrystals', and one in ten was off by a factor of 2."}, "notes": ["The crystal is taken as perfectly ordered, and any mixing of its elements on one kind of site, as in a solid solution, would usually lower the conductivity, and greatly if their masses differ widely.", "The conductivity is a mean over directions, for the perfect lattice as it is at 0 K, whether or not that survives to this temperature.", "The force constants were fitted to the forces in 108 randomly displaced supercells, with Born charges found by perturbation theory in our DFT code with r²SCAN.", "The strongest bonds set the cubic forces' share, which says little of a loosely held atom.", "The carriers' medians are weighted by the heat that each mode carries, and that of the free path needn't be the product of the other two. These medians follow whichever modes still carry the heat, so more scattering can raise them.", "Branches are counted from the lowest at each wavevector.", "The phonons' mesh has 1,521 wavevectors, and a listed mode's share of the heat is that of all its equivalent wavevectors together. The modes nearest Γ also stand for the longer waves that the mesh misses, so their shares, and those of the lowest frequencies, depend on the mesh.", "Tunnelling between branches is in the conductivity, and is left out of the shares of the heat and of the medians.", "The 4f levels of Dy, which scatter phonons and hold heat in a real crystal, are left out.", "Wavevectors q are in the reciprocal axes of the conventional cell.", "Our tests of these vibrations against measurement had no crystal with a partly filled 4f shell in the core.", "The remaining notes are on the crystal's structure and ground state.", "Dy is calculated as trivalent, with its 4f electrons held in the core, so their moment and levels are left out. Its PAW file is pslibrary's, regenerated with an added f projector that was set by agreement with VASP.", "The gap in r²SCAN is typically 20 to 30% too narrow, by our tests."], "caution": "The crystal's structure or ground state is in some doubt; see the notes after the results.", "values": {"conductivity_W_per_m_K": 3.7, "conductivity_by_axis_W_per_m_K": {"a": 4.3, "b": 4.3, "c": 2.5}, "isotopically_pure_conductivity_W_per_m_K": 3.8, "conductivity_in_100_nm_grains_W_per_m_K": 2.7, "conductivity_by_axis_within_one_100_nm_grain_W_per_m_K": {"a": 3.2, "b": 3.2, "c": 1.6}, "frequency_below_which_heat_is_carried_in_100_nm_grains_cm-1": {"50%": 72, "90%": 140}, "percent_of_heat_by_the_lowest_three_branches_in_100_nm_grains": 68, "lattice_thermal_diffusivity_mm2_per_s": 1.5, "isochoric_heat_capacity_MJ_per_m3_K": 2.45, "heat_carriers": {"median_free_path_nm": 26, "median_speed_km_per_s": 2.6, "median_lifetime_ps": 9.9, "percent_of_heat_capacity_that_carries_half_the_heat": 0.78}, "frequency_below_which_heat_is_carried_cm-1": {"50%": 52, "90%": 123}, "percent_of_heat_by_frequency_cm-1": {"0 to 20": 4, "20 to 40": 24, "40 to 60": 27, "60 to 80": 14, "80 to 100": 12, "100 to 120": 8, "120 to 140": 4, "140 to 160": 2, "over 160": 5}, "percent_of_heat_by_branch": {"1": 27, "2": 26, "3": 24, "4": 4, "5": 4, "6": 2, "7 to 24": 14}, "modes_that_carry_the_most_heat": [{"branch": 3, "at": "q = (1/13, 0, 0)", "equivalent_wavevectors": 6, "frequency_cm-1": 40, "speed_km_per_s": 5.1, "lifetime_ps": 21, "percent_of_heat": 4.2}, {"branch": 1, "at": "q = (1/13, 0, 1/3)", "equivalent_wavevectors": 6, "frequency_cm-1": 25, "speed_km_per_s": 2.8, "lifetime_ps": 77, "percent_of_heat": 3.8}, {"branch": 2, "at": "q = (1/13, 0, 0)", "equivalent_wavevectors": 6, "frequency_cm-1": 22, "speed_km_per_s": 2.8, "lifetime_ps": 64, "percent_of_heat": 3.8}, {"branch": 3, "at": "q = (0, 1/13, 1/3)", "equivalent_wavevectors": 6, "frequency_cm-1": 44, "speed_km_per_s": 5.0, "lifetime_ps": 23, "percent_of_heat": 3.7}, {"branch": 3, "at": "q = (0, 0, 1/3)", "equivalent_wavevectors": 2, "frequency_cm-1": 20, "speed_km_per_s": 5.3, "lifetime_ps": 77, "percent_of_heat": 2.2}, {"branch": 1, "at": "q = (1/13, 0, 0)", "equivalent_wavevectors": 6, "frequency_cm-1": 22, "speed_km_per_s": 2.9, "lifetime_ps": 34, "percent_of_heat": 2.2}, {"branch": 3, "at": "q = (1/13, 0, 1/3)", "equivalent_wavevectors": 6, "frequency_cm-1": 43, "speed_km_per_s": 4.8, "lifetime_ps": 15, "percent_of_heat": 2.2}, {"branch": 2, "at": "q = (1/13, 0, 1/3)", "equivalent_wavevectors": 6, "frequency_cm-1": 26, "speed_km_per_s": 3.0, "lifetime_ps": 36, "percent_of_heat": 2.1}], "heat_capacity_weighted_anharmonic_linewidth_percent_of_frequency": 3.9, "cubic_forces_at_classical_thermal_displacements_percent_of_harmonic": 25, "four_phonon_percent_of_heat_carrying_phonons_scattering": 12, "tunnelling_percent_of_conductivity": 7}, "structure": {"cell": {"a": 3.869, "c": 30.236}, "sites": [["Dy", "6c", 0, 0, 0.1203], ["Zn", "6c", 0, 0, 0.3037], ["P", "6c", 0, 0, 0.3879], ["O", "6c", 0, 0, 0.1945]], "relaxed_in": "r²SCAN", "starting_structure": "a calculated one from the Materials Project"}, "ground_state": {"method": "r²SCAN", "program": "our DFT code", "energy_above_hull_meV_per_atom": 0, "magnetic_order_without_4f_moments": "none"}, "notes_on_the_results": {"notes": ["The conductivity would be 15% higher without four-phonon scattering, and unchanged in the relaxation-time approximation.", "Our own correction for the longest sound waves, which phono3py's mesh samples poorly, gives 11% of the conductivity.", "The grains' walls are taken to scatter every phonon. The conductivity in grains includes 0.25 W/(m K) of tunnelling, which was calculated again with the walls' scattering added to the modes' widths. The values by axis within one grain include tunnelling.", "Tunnelling isn't calculated again for the mean values without four-phonon scattering and with one isotope of each element, but is held at 0.25 W/(m K).", "By the fitted force constants, the lowest optical mode at Γ is 81 cm⁻¹, moving the atoms mostly perpendicular to c, with 41% of its kinetic energy on Zn, 41% on Dy and 17% on P; and the lowest mode of the waves that double the cell, at q = (0, 0, 3/2), is 36 cm⁻¹, moving the atoms mostly perpendicular to c, with 78% of its kinetic energy on Dy and 10% on Zn. Under 40 cm⁻¹ the fit can be off by tens of cm⁻¹, and can hide a weak instability. A mode can be low because its atoms are heavy, so these shares needn't show which atom is held most loosely.", "A separate calculation of its harmonic spectrum, by frozen waves, found no imaginary mode at its own wavevectors.", "The remaining notes are on the crystal's structure and ground state.", "Learned potentials relaxed some other structures of this formula and put them higher, and DFT didn't calculate them, so one may still be lower."]}, "run_times": {"this_property": ["Drawing of randomly displaced supercells: 1 s on 4 vCPUs (Intel Xeon).", "Our DFT code, r²SCAN single point, 58 runs: from 14 s (24 atoms, 18 k-points) to 42 s (40 atoms, 10 k-points) on 4 vCPUs (AMD EPYC), summing to 23 min.", "Our DFT code, r²SCAN single point, 54 runs: from 6 s (40 atoms, 12 k-points) to 31 s (40 atoms, 36 k-points) on 16 vCPUs (AMD EPYC), summing to 9.7 min.", "Our DFT code, r²SCAN DFPT permittivity and Born charges with their ground state (8 atoms, 121 k-points, 864-point k-mesh for the field's response in a reduced basis, 2,560-point k-mesh for the sum of the electric susceptibility): 4.5 min on 16 vCPUs (AMD EPYC).", "phono3py and FourPhonon, phonon Boltzmann transport with three-phonon scattering and randomly sampled four-phonon processes, after a fit of force constants to given forces (8 atoms, 1,521 three-phonon q-points): 3.9 min on 16 vCPUs (AMD EPYC).", "Together these used 6.3 vCPU-hours."]}}